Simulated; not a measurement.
{"formula": "SrMgIr", "space_group": "Pnma", "property": "plasma frequency and Fermi velocity", "method": {"name": "r²SCAN", "program": "The DFT code and BoltzTraP2 26.3.1", "known_error": "In our tests on 28 metals, its plasma frequencies missed the measured ones by 13% in the median and were mostly too high, most of all in the magnets Fe and FeSn, at 1.7 and 2.6 times the measured."}, "notes": ["BoltzTraP2 interpolated the bands from 340 irreducible k-points. The sums over the Fermi surface are at 300 K, without spin–orbit coupling. The plasma frequency is Drude's, unscreened. All electrons are taken to have one mean free path λ, which isn't calculated. Correlations that make electrons heavier are left out."], "structure": {"cell": {"a": 7.481, "b": 4.321, "c": 8.486}, "sites": [["Sr", "4c", 0.0258, 0.25, 0.1751], ["Mg", "4c", 0.1355, 0.25, 0.559], ["Ir", "4c", 0.2794, 0.25, 0.8761]], "relaxed_in": "r²SCAN", "starting_structure": "a calculated one from the Alexandria database"}, "values": {"plasma_frequency_eV": 3.03, "rms_fermi_velocity_1e5_m_per_s": 4.2, "resistivity_times_mean_free_path_1e-16_ohm_m2": 24.4, "lowest_plasma_frequency_eV": 2.74, "highest_plasma_frequency_eV": 3.32, "resistivity_times_mean_free_path_along_best_axis_1e-16_ohm_m2": 22.2, "resistivity_times_mean_free_path_along_worst_axis_1e-16_ohm_m2": 27.8}, "ground_state": {"method": "r²SCAN", "program": "dft", "energy_above_hull_meV_per_atom": 77, "magnetic_order": "none"}, "notes_on_the_results": {"notes": ["The plasma frequency is 3.32 eV along c, 3.00 along a and 2.74 along b, with a root mean square of 3.03. On their own k-mesh, these sums have 0.45 states per eV and atom at the Fermi level.", "The resistivity times λ is 22.2 × 10⁻¹⁶ Ω m² along c, 23.9 along a and 27.8 along b, with a harmonic mean of 24.4."]}, "run_times": {"this_property": ["r²SCAN single point with band energies, 5 runs (12 atoms, 168 k-points): from 9 s (bands at 60 k-points) to 20 s (bands at 320 k-points) on 16 vCPUs (AMD EPYC), summing to 71 s.", "BoltzTraP2, band interpolation and Boltzmann transport, 3 runs (12 atoms, 4 bands): from 3 s (140 irreducible k-points) to 4 s (340 irreducible k-points) on 4 vCPUs (AMD EPYC), summing to 11 s.", "Together these used 20 vCPU-minutes."]}}